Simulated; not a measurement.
{"formula": "CuAu", "space_group": "P4/mmm", "property": "plasma frequency and Fermi velocity", "method": {"name": "r²SCAN", "program": "The DFT code and BoltzTraP2 26.3.1", "known_error": "In our tests on 28 metals, its plasma frequencies missed the measured ones by 13% in the median and were mostly too high, most of all in the magnets Fe and FeSn, at 1.7 and 2.6 times the measured."}, "notes": ["BoltzTraP2 interpolated the bands from 567 irreducible k-points. The sums over the Fermi surface are at 300 K, without spin–orbit coupling. The plasma frequency is Drude's, unscreened. All electrons are taken to have one mean free path λ, which isn't calculated. Correlations that make electrons heavier are left out."], "structure": {"cell": {"a": 2.864, "c": 3.543}, "sites": [["Cu", "1a", 0, 0, 0], ["Au", "1d", 0.5, 0.5, 0.5]], "relaxed_in": "r²SCAN", "starting_structure": "a measured one from the Crystallography Open Database"}, "values": {"plasma_frequency_eV": 8.73, "rms_fermi_velocity_1e5_m_per_s": 12.3, "resistivity_times_mean_free_path_1e-16_ohm_m2": 8.02, "lowest_plasma_frequency_eV": 8.54, "highest_plasma_frequency_eV": 8.83, "resistivity_times_mean_free_path_along_best_axis_1e-16_ohm_m2": 7.68, "resistivity_times_mean_free_path_along_worst_axis_1e-16_ohm_m2": 8.8}, "ground_state": {"method": "r²SCAN", "program": "dft", "energy_above_hull_meV_per_atom": 0, "magnetic_order": "none"}, "notes_on_the_results": {"notes": ["The plasma frequency is 8.83 eV in the ab plane and 8.54 along c, with a root mean square of 8.73.", "The resistivity times λ is 7.68 × 10⁻¹⁶ Ω m² in the ab plane and 8.80 along c, with a harmonic mean of 8.02."]}, "run_times": {"this_property": ["r²SCAN single point with band energies, 3 runs (2 atoms, 1,452 k-points): from 6 s (bands at 225 k-points) to 7 s (bands at 320 k-points) on 4 vCPUs, summing to 19 s.", "BoltzTraP2, band interpolation and Boltzmann transport, 2 runs (2 atoms, 2 bands): 5 s (225 irreducible k-points) and 7 s (567 irreducible k-points) on 4 vCPUs (Intel Xeon).", "Together these used 2.1 vCPU-minutes."]}}